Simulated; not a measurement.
{"formula": "MoNF3", "space_group": "P-1", "property": "relaxed structure and formation energy", "method": {"name": "r²SCAN+rVV10", "program": "dft", "known_error": "On layered crystals in our tests, it missed measured formation enthalpies by 0.08 eV per atom and volumes by 1.9% on average; but in 131 F-rich crystals, r²SCAN+rVV10, mostly without a U, made every volume smaller than the measured one, by 6% on average. Its competing phases and elements may have used any of our builds. Put on one zero, their energies agreed within 0.13 meV per atom in nine of ten, but about one magnetic run in fifty ended in another state."}, "notes": ["The hull is built from a list of measured and predicted phases of these elements, in the same method. Most of those were relaxed by a learned potential and then loosely by DFT, which in a few left the potential's cell as it was.", "In our tests the cohesive energies of 22 transition metals missed by 0.4 eV per atom on average, and a compound carries its elements' errors in proportion.", "A label such as Mo1 counts that element's sites, in the structure's order.", "The formation energy is relative to bcc Mo, N₂ molecules and F₂ molecules.", "Our list of phases has no other structure of this formula, so none was compared.", "The gap of a halide in r²SCAN+rVV10 is typically 25 to 35% too narrow, by our tests."], "structure": {"cell": {"a": 5.237, "b": 7.851, "c": 7.93, "alpha": 67.55, "beta": 80.85, "gamma": 79.48}, "sites": [["Mo", "2i", -0.0101, 0.1323, 0.1379], ["Mo", "2i", 0.3176, 0.4709, 0.7175], ["N", "2i", 0.1895, 0.6906, 0.8126], ["N", "2i", 0.1722, 0.3104, 0.8956], ["F", "2i", 0.0521, 0.6, 0.5728], ["F", "2i", 0.1291, 0.0738, 0.6791], ["F", "2i", 0.218, 0.9041, 0.0267], ["F", "2i", 0.2942, 0.1063, 0.2399], ["F", "2i", 0.3721, 0.529, 0.1994], ["F", "2i", 0.5315, 0.6669, 0.4366]], "relaxed_in": "r²SCAN+rVV10", "before_relaxation": {"source": "a calculated one from the Open Quantum Materials Database", "space_group": "P-1", "cell": {"a": 5.281, "b": 7.412, "c": 7.999, "alpha": 66.55, "beta": 75.91, "gamma": 74.8}, "sites": [["Mo", "2i", 0.0177, 0.1018, 0.1563], ["Mo", "2i", 0.3343, 0.4562, 0.722], ["N", "2i", 0.1775, 0.7013, 0.7918], ["N", "2i", 0.1991, 0.2854, 0.9163], ["F", "2i", 0.0463, 0.5703, 0.5949], ["F", "2i", 0.1137, 0.1202, 0.6626], ["F", "2i", 0.2276, 0.8982, 0.0029], ["F", "2i", 0.3126, 0.0656, 0.2634], ["F", "2i", 0.3664, 0.5291, 0.2025], ["F", "2i", 0.491, 0.6896, 0.4429]]}}, "values": {"formation_energy_eV_per_atom": -2.017, "energy_above_hull_meV_per_atom": 84, "cohesive_energy_eV_per_atom": 4.71, "band_gap_eV": 2.72, "gap_is_direct": false, "least_direct_gap_eV": 2.74, "density_g_per_cm3": 3.76, "volume_Å3_per_atom": 14.74, "magnetic_order": "none", "dimensions_of_bonding": 2, "is_polar": false, "nearest_neighbours_Å": {"Mo–N": 1.67, "Mo–F": 1.84}, "neighbours": {"Mo1 and Mo2": "2 N (1 at 1.67 to 1.68 and 1 at 2.10 Å) and 4 F (3 at 1.84 to 1.96 and 1 at 2.35 to 2.41 Å) [MoN₂F₄ octahedron, uneven bonds, angles 69 to 104°]", "N1 and N2": "2 Mo (1 at 1.67 to 1.68 and 1 at 2.10 Å) (164 to 172° apart)", "F1, F2, F4 and F5": "1 Mo at 1.84 to 1.85 Å", "F3 and F6": "2 Mo (1 at 1.92 to 1.96 and 1 at 2.35 to 2.41 Å) (110 to 111° apart)"}, "shortest_distances_of_other_pairs_Å": {"Mo–Mo": 3.53}, "lowest_mixture_of_other_formulas": [{"formula": "Mo2NF5", "space_group": "P4/mmm", "share_of_atoms": 0.64, "formation_energy_eV_per_atom": -2.262, "structure_is_from": "our own calculations"}, {"formula": "MoF5", "space_group": "C2/m", "share_of_atoms": 0.24, "formation_energy_eV_per_atom": -2.7, "structure_is_from": "the Materials Project"}, {"formula": "N2", "space_group": "P4_2/mnm", "share_of_atoms": 0.12, "formation_energy_eV_per_atom": -0.047, "structure_is_from": "the Materials Project"}], "energy_above_that_mixture_meV_per_atom": 84}, "notes_on_the_results": {"notes": ["DFT reaches this structure both by itself and after a learned potential has taken the relaxation's first steps. No distortion of lower symmetry was looked for, except any that an order of spins or orbitals brings, so the crystal may be unstable against one.", "Through its 2 N and 4 F, each Mo shares an edge with 1 Mo, and corners with 2 Mo (Mo–N–Mo 164 to 172°).", "The strongest bonds, judged by their lengths, form layers, and the shortest contact between those is F–F at 2.45 Å.", "No moments survive from a start with parallel spins.", "The band gap is indirect, from the zone-boundary point k = (0.5, 0, 0.5) to a point near k = (0.37, 0.11, −0.01). The least direct gap lies at the zone-boundary point k = (0.5, 0, 0.5). Here k is in the reciprocal axes of the conventional cell."]}, "run_times": {"relaxation_and_ground_state": ["The learned potential PET-MAD, first guess at the structure, which DFT may not use (20 atoms): 15 s on 4 vCPUs (Intel Xeon).", "r²SCAN+rVV10 single point, 2 runs (20 atoms, spin-polarised): 9 s (45 k-points) and 13 s (36 k-points) on 16 vCPUs (AMD EPYC).", "r²SCAN+rVV10 relaxation, 5 runs (20 atoms): from 6 s (36 k-points, 2 steps) to 15 s (150 k-points, 2 steps) on 16 vCPUs (AMD EPYC), summing to 52 s.", "r²SCAN+rVV10 single point with band energies, 2 runs (20 atoms, 36 k-points): 7 s (bands at 29 k-points) and 11 s (bands at 101 k-points) on 16 vCPUs (AMD EPYC).", "Together these used 26 vCPU-minutes."]}}